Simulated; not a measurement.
{"formula": "Co2GeP", "space_group": "P2_1/c", "property": "magnetic ground state among collinear orders", "method": {"name": "r²SCAN", "program": "dft", "known_error": "On metals of V to Ni other than oxides and halides in our tests, it told rightly whether a magnet has a net moment or is an antiferromagnet in 82 of 96, made strong magnets' net moments 14% too large on average, and gave moments to 13 of 22 that have no magnetic order. Its competing phases and elements may have used any of our builds. Put on one zero, their energies agreed within 0.13 meV per atom in nine of ten, but about one magnetic run in fifty ended in another state."}, "structure": {"cell": {"a": 6.582, "b": 5.726, "c": 5.067, "beta": 90.08}, "sites": [["Co", "4e", 0.0992, 0.2024, 0.497], ["Co", "4e", 0.3415, 0.7036, 0.0005], ["Ge", "4e", 0.3812, 0.0958, 0.1992], ["P", "4e", 0.1253, 0.5647, 0.3097]], "relaxed_in": "r²SCAN", "starting_structure": "a calculated one from the Alexandria database"}, "values": {"magnetic_order": "none", "kind_of_order_is_decided_in_this_method": true, "net_moment_μB_per_formula_unit": 0.0}, "ground_state": {"method": "r²SCAN", "program": "dft", "energy_above_hull_meV_per_atom": 0}, "notes_on_the_results": {"notes": ["No lower state came from starting with parallel or opposed spins."]}}